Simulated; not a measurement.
{"formula": "YWFe11", "space_group": "Imm2", "property": "magnetocrystalline anisotropy and orbital moments", "method": {"name": "r²SCAN with spin–orbit coupling, in the projected form, by second variation, summed by tetrahedra, without the spins' canting", "program": "dft", "known_error": "On 20 ferromagnetic metals in our tests, given their measured structures and orders, it had the measured easy direction for 16 and the anisotropy constant within a factor of two for 10, but another order can reverse its sign. r²SCAN has no unique form for spins that can tilt. On 60 random magnets with small cells, in the DFT code but with smearing, older PAW data and coarser k-meshes, the spin–orbit part in its multicollinear form, which we trust less, differed from the projected form's by a median of 21%, and had the other sign for 6."}, "notes": ["The anisotropy field is 2K/M, the magnetic hardness is √(K/μ₀M²), and the bound on the energy product is for a coercivity as large as that field.", "With so heavy an element, second variation can be a third off a self-consistent result.", "The anisotropy is for 0 K, and includes the dipolar energy. We haven't tested the orbital moments against measurements.", "An element's sites are numbered as they come in the structure.", "The remaining notes are on the crystal's structure and ground state.", "r²SCAN puts the magnetic metals Cr, Fe and Co too low in energy beside many of their compounds, so one that has been made can seem unstable, most of all where that element is among its competing phases.", "The magnetic orders were compared without spin–orbit coupling, which is strong on W, and can change which is lowest.", "r²SCAN can give a metal moments that are too large, or that the real one lacks, and can choose the wrong order."], "structure": {"cell": {"a": 4.785, "b": 8.466, "c": 8.568}, "sites": [["Y", "2a", 0, 0, 0], ["W", "2a", 0, 0, 0.3712], ["Fe", "2a", 0, 0, 0.6499], ["Fe", "2b", 0, 0.5, 0.2752], ["Fe", "2b", 0, 0.5, 0.7365], ["Fe", "4d", 0, 0.2864, 0.5093], ["Fe", "4d", 0, 0.3565, 0.0088], ["Fe", "8e", 0.249, 0.2492, 0.7563]], "relaxed_in": "r²SCAN", "starting_structure": "a guess, made by putting other elements into another crystal's structure, and relaxing or resizing it with learned potentials"}, "values": {"anisotropy_constant_MJ_per_m3": 2.15, "anisotropy_energy_meV_per_magnetic_atom": 0.21, "easy_axis": "c", "hard_axis": "a", "direction_is_clear_of_the_k_point_error": true, "anisotropy_field_T": 3.1, "magnetic_hardness_parameter": 0.94, "bound_on_the_energy_product_kJ_per_m3": 603, "spin_magnetisation_T": 1.74, "orbital_moments_μB": {"spins along c": {"Y": 0.006, "W": 0.059, "Fe1": 0.041, "Fe2": 0.045, "Fe3": 0.062, "Fe4": 0.055, "Fe5": 0.06, "Fe6": 0.046}, "spins along b": {"Y": -0.01, "W": 0.061, "Fe1": 0.058, "Fe2": 0.044, "Fe3": 0.069, "Fe4": 0.047, "Fe5": 0.048, "Fe6": 0.04}}}, "ground_state": {"method": "r²SCAN", "program": "dft", "energy_above_hull_meV_per_atom": 61, "magnetic_order": "ferrimagnetic"}, "notes_on_the_results": {"notes": ["Spin–orbit coupling is added to the collinear state by second variation. In r²SCAN the spin moments within atomic spheres are Y −0.33, W −0.72, Fe1 2.61, Fe2 2.79, Fe3 2.57, Fe4 2.82, Fe5 2.94, Fe6 2.47 μB. The magnetic atoms are taken to be those of Fe1, Fe2, Fe3, Fe4, Fe5 and Fe6.", "The easiest direction is c. Spins along b cost 0.212 meV per magnetic atom more, and along a, the hardest, 0.432. The barrier between the first two is K = 2.15 MJ/m³, to within about 0.12 from the k-points and how they are summed.", "In meV per magnetic atom, the energy along b less that along c is made of +0.195 from spin–orbit coupling in second variation with smearing, +0.005 from removing the smearing and +0.012 from the dipolar fields between the atoms (without a sample's shape). Half the change in each element's spin–orbit energy is Y +0.034, W +0.091, Fe +0.056. That splits what two elements cause together equally between them, and would add up to the first part if second order were exact.", "Orbital moments are means over a site's atoms, projected on orthogonalised (Löwdin) atomic orbitals, in second variation, and positive where parallel to the atom's spin.", "The dipolar part is summed over the spin density of the run without spin–orbit coupling. It leaves out each atom's field on itself, taking an atom to be all the points that lie nearest to it.", "In its projected form, r²SCAN sees the spin density only along the direction that is being tested, so a tilt of the spins away from that direction has no exchange field. Symmetry lets the spins cant when they lie along some of these directions. The projected form leaves out the energy of that canting, which can exceed the whole anisotropy, and reverse its sign.", "The finest k-mesh has 2,592 points. The directions' energies are summed on it by tetrahedra, which have no smearing but converge more slowly with the k-mesh. The density, the spin and orbital moments and the elements' shares have a Gaussian smearing of 0.1 eV. The PAW data and the cutoff, of 561 eV, are the defaults of the DFT code."]}, "run_times": {"this_property": ["r²SCAN single point (13 atoms, 324 k-points, spin-polarised): 59 s on 8 vCPUs (Intel Xeon).", "NumPy and SciPy, dipolar sum over the spin density: 6 s on 8 vCPUs (Intel Xeon).", "r²SCAN single point with force-theorem magnetic anisotropy, continued from the converged state (13 atoms, 324 k-points, 2,592-point k-mesh for the non-self-consistent bands, spin-polarised): 9.8 min on 8 vCPUs (Intel Xeon).", "Together these used 87 vCPU-minutes."]}}